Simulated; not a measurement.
{"formula": "Ca2Co(BO3)2", "space_group": "C2/m", "property": "phonon spectrum", "method": {"name": "harmonic phonons by finite displacements in r²SCAN+U", "program": "The DFT code for the forces and phonopy 4.13 for the interpolation, with our own scripts for the force constants and sums", "known_error": "In our tests of r²SCAN on magnetic insulators, mostly with a U, the highest optical frequency at Γ, without any longitudinal shift, was typically 1% from the measured one and at worst 35% (17 crystals), and the entropy, which lacks the spins' part, up to 22% too low (4)."}, "notes": ["The force constants are from frozen waves at 8 distinct wavevectors, on a superlattice that is at least 10 Å across.", "Its magnetic state has less symmetry than its space group, as has any distortion that comes with it, which can split modes, and where it makes two kinds of one named point, the softer is listed.", "The LO–TO splitting is from Born charges and ε∞ found by perturbation theory with PBEsol+U, on the crystal as relaxed in PBEsol+U, with a U of 3.32 eV on Co, so the longitudinal modes and the highest frequency are less sure than the rest.", "The optical frequencies at Γ are without the shift of the longitudinal modes.", "The sums over the modes are given whether or not the crystal survives to each temperature, and leave out anharmonicity, thermal expansion and the spins' part.", "An instability between the calculated wavevectors could be missed, as could a weak one to a uniform strain.", "The Debye temperature is that of a Debye spectrum with the same mean frequency, and can lie far from the usual one, which rests on the sound waves.", "Wavevectors q are in the reciprocal axes of the conventional cell.", "The remaining notes are on the crystal's structure and ground state.", "In our tests on oxides, the gap in r²SCAN with a U missed measured ones by 0.5 eV on average, and was about as often too wide as too narrow.", "r²SCAN+U can choose the wrong magnetic order, or give one to a crystal that really has none."], "caution": "Some of these results are doubtful; see the notes after them.", "values": {"has_imaginary_modes": false, "highest_frequency_cm-1": 1419, "optical_frequencies_at_gamma_cm-1": [101, 109, 161, 189, 190, 204, 214, 215, 217, 225, 255, 256, 267, 281, 290, 327, 362, 372, 567, 575, 608, 631, 714, 778, 952, 958, 1187, 1218, 1294, 1295], "highest_longitudinal_frequency_at_gamma_cm-1": 1419, "frequencies_at_zone_boundary_cm-1": {"q = (1, 0, 0)": [42, 146, 147, 148, 151, 169, 170, 181, 194, 222, 223, 241, 242, 247, 262, 279, 306, 311, 350, 376, 390, 546, 582, 640, 640, 717, 780, 945, 950, 1175, 1223, 1356, 1363], "q = (0, 0, 1/2)": [52, 80, 109, 111, 123, 169, 174, 205, 205, 208, 217, 224, 230, 234, 263, 287, 302, 311, 322, 373, 404, 559, 581, 617, 621, 758, 776, 956, 957, 1197, 1205, 1305, 1310], "q = (1/2, 1/2, 0)": [68, 119, 131, 162, 162, 171, 181, 192, 210, 213, 238, 253, 259, 262, 280, 281, 287, 335, 345, 370, 410, 581, 583, 616, 618, 713, 778, 931, 944, 1216, 1250, 1293, 1375], "q = (1, 0, 1/2)": [91, 132, 132, 153, 154, 161, 176, 202, 207, 221, 231, 239, 252, 253, 287, 300, 312, 314, 322, 323, 406, 559, 570, 634, 649, 736, 768, 943, 950, 1192, 1201, 1326, 1380], "q = (1/2, 1/2, 1/2)": [105, 128, 142, 148, 162, 172, 188, 192, 206, 216, 230, 255, 266, 278, 283, 287, 304, 312, 330, 392, 394, 578, 585, 609, 622, 737, 768, 935, 938, 1235, 1253, 1307, 1320]}, "dispersion_cm-1": {"(ζ, 0, 0)": {"ζ = 0": [0, 0, 0, 101, 109, 161, 189, 190, 204, 214, 215, 217, 225, 256, 267, 277, 290, 326, 362, 372, 403, 567, 575, 608, 633, 715, 778, 952, 958, 1187, 1218, 1294, 1419], "ζ = 1/2*": [70, 78, 95, 146, 151, 172, 177, 187, 196, 214, 222, 228, 229, 244, 267, 273, 292, 334, 369, 370, 373, 558, 577, 629, 637, 716, 779, 946, 957, 1181, 1221, 1314, 1400], "ζ = 1": [42, 146, 147, 148, 151, 169, 170, 181, 194, 222, 223, 241, 242, 247, 262, 279, 306, 311, 350, 376, 390, 546, 582, 640, 640, 717, 780, 945, 950, 1175, 1223, 1356, 1363]}, "(0, ζ, 0)": {"ζ = 0": [0, 0, 0, 109, 151, 161, 190, 195, 203, 214, 215, 217, 225, 255, 267, 281, 290, 322, 327, 372, 418, 567, 575, 608, 631, 714, 778, 952, 958, 1187, 1294, 1295, 1339], "ζ = 1/2*": [61, 118, 142, 163, 181, 182, 186, 188, 192, 217, 231, 249, 252, 259, 268, 291, 294, 333, 344, 368, 414, 577, 584, 614, 617, 713, 778, 931, 942, 1215, 1274, 1309, 1340], "ζ = 1": [42, 146, 147, 148, 151, 169, 170, 181, 194, 222, 223, 241, 242, 247, 262, 279, 306, 311, 350, 376, 390, 546, 582, 640, 640, 717, 780, 945, 950, 1175, 1223, 1356, 1363]}, "(0, 0, ζ)": {"ζ = 0": [0, 0, 0, 101, 109, 161, 189, 190, 206, 214, 217, 225, 242, 256, 264, 267, 290, 301, 362, 372, 405, 567, 575, 608, 631, 752, 778, 952, 958, 1187, 1218, 1294, 1315], "ζ = 1/4*": [25, 60, 91, 104, 118, 162, 166, 198, 204, 214, 222, 229, 234, 251, 266, 268, 290, 306, 350, 373, 404, 562, 579, 611, 627, 755, 777, 953, 958, 1191, 1213, 1299, 1314], "ζ = 1/2": [52, 80, 109, 111, 123, 169, 174, 205, 205, 208, 217, 224, 230, 234, 263, 287, 302, 311, 322, 373, 404, 559, 581, 617, 621, 758, 776, 956, 957, 1197, 1205, 1305, 1310]}}, "density_of_states": {"bin_width_cm-1": 100, "percent_of_modes": [3, 22, 26, 11, 2, 6, 6, 6, 0, 6, 0, 1, 6, 5, 0]}, "mean_frequency_cm-1": 477, "mean_frequency_by_element_cm-1": {"Ca": 198, "Co": 211, "B": 903, "O": 472}, "debye_temperature_of_the_mean_frequency_K": 915, "widest_gap_cm-1": 216, "branch_groups": [{"branches": 21, "range_cm-1": [0, 418], "kinetic_energy_percent": {"O": 52, "Ca": 28, "Co": 14}}, {"branches": 2, "range_cm-1": [546, 586], "kinetic_energy_percent": {"O": 89, "B": 10}}, {"branches": 2, "range_cm-1": [607, 649], "kinetic_energy_percent": {"O": 90}}, {"branches": 1, "range_cm-1": [713, 759], "kinetic_energy_percent": {"B": 78, "O": 21}}, {"branches": 1, "range_cm-1": [767, 781], "kinetic_energy_percent": {"B": 77, "O": 23}}, {"branches": 2, "range_cm-1": [931, 959], "kinetic_energy_percent": {"O": 99}}, {"branches": 4, "range_cm-1": [1175, 1419], "kinetic_energy_percent": {"B": 73, "O": 27}}], "zero_point_energy_meV_per_atom": 88.7, "vibrational_free_energy_meV_per_atom": {"50 K": 89, "100 K": 87, "200 K": 80, "298 K": 65, "600 K": -12, "1000 K": -166}, "vibrational_entropy_J_per_K_mol_atoms": {"50 K": 0.8, "100 K": 3.9, "200 K": 11.2, "298 K": 17.3, "600 K": 30.9, "1000 K": 42.5}, "isochoric_heat_capacity_J_per_K_mol_atoms": {"50 K": 2.2, "100 K": 7.3, "200 K": 13.6, "298 K": 16.9, "600 K": 21.6, "1000 K": 23.5}, "isochoric_specific_heat_at_298_K_J_per_g_K": 0.724, "mean_on_site_force_constant_N_per_m": {"Ca": 109, "Co": 184, "B": 621, "O": 307}, "rms_displacement_along_one_axis_at_298_K_Å": null, "rms_displacement_along_one_axis_at_0_K_Å": null, "rms_displacement_by_axis_at_298_K_Å": null}, "structure": {"cell": {"a": 8.651, "b": 5.053, "c": 5.929, "beta": 117.69}, "sites": [["Ca", "4i", 0.2029, 0, 0.6832], ["Co", "2a", 0, 0, 0], ["B", "4i", 0.4497, 0, 0.2422], ["O", "4i", 0.2727, 0, 0.1349], ["O", "8j", 0.0439, 0.2663, 0.2944]], "relaxed_in": "r²SCAN+U (U = 2.3 eV on Co)", "starting_structure": "a calculated one from the Alexandria database"}, "ground_state": {"method": "r²SCAN+U", "program": "dft", "energy_above_hull_meV_per_atom": 20, "magnetic_order": "antiferromagnetic"}, "notes_on_the_results": {"notes": ["No mode is imaginary at the wavevectors that were calculated. Between them the interpolation dips to 6i cm⁻¹ in a few modes, which is probably its own error.", "The zone's boundary is listed only where a wave doubles the cell. The softest mode there has 57% of its kinetic energy on O and 40% on Ca. O moves furthest.", "The displacements are unsettled and may be far off, and the sums at 50 to 200 K are less sure than the rest, since they rest on the longest waves, which the interpolation makes too soft.", "The forces are those of its calculated antiferromagnetic order at 0 K.", "The dispersion's lines are in the reciprocal axes of the conventional cell, and run from Γ up to the wave that doubles the primitive cell. A point with * is interpolated, which is least sure for the lowest branches, and can make a real mode imaginary. At ζ = 0 the longitudinal modes have their shift for that direction. The moments make some equivalent directions unlike. Each line is only one of those, and its indices don't say which. Here the interpolation may well make the lowest modes too soft."]}, "run_times": {"this_property": ["r²SCAN+U single point, 163 runs (spin-polarised): from 18 s (22 atoms, 48 k-points) to 2.4 min (44 atoms, 24 k-points) on 16 vCPUs, summing to 2.7 h.", "PBEsol+U single point, 4 runs (22 atoms, spin-polarised): from 13 s (24 k-points, light settings) to 52 s (48 k-points) on 4 vCPUs (Intel Xeon), summing to 1.9 min.", "PBEsol+U single point (22 atoms, 168 k-points, spin-polarised): 25 s on 16 vCPUs (Intel Xeon).", "PBEsol+U search for the lowest filling of the orbitals, 2 runs (22 atoms, 18 k-points, spin-polarised, light settings): 19 to 79 s each on 4 vCPUs (Intel Xeon).", "PBEsol+U relaxation (22 atoms, 48 k-points, spin-polarised, 7 steps): 15 s on 16 vCPUs (AMD EPYC).", "PBEsol+U single point with band energies, 2 runs (22 atoms, 168 k-points, spin-polarised): 36 s (bands at 61 k-points) and 47 s (bands at 173 k-points) on 16 vCPUs (Intel Xeon).", "PBEsol+U DFPT permittivity and Born charges with their ground state (22 atoms, 72 k-points, further k-points of its own for the field's response, spin-polarised): 2.0 min on 16 vCPUs (Intel Xeon).", "phonopy, phonon spectrum and thermal properties from given force constants (11 atoms): 19 s on 4 vCPUs (Intel Xeon).", "phonopy, phonon density of states from given force constants (11 atoms): 10 s on 4 vCPUs (Intel Xeon).", "phonopy, phonon dispersion from given force constants (11 atoms): 2 s on 4 vCPUs (Intel Xeon).", "Together these used 45 vCPU-hours."]}}